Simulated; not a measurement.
{"formula": "BaIrZn2Ga", "space_group": "P4/mmm", "property": "Mössbauer parameters", "of": {"nucleus": "193Ir"}, "method": {"name": "r²SCAN", "program": "dft", "known_error": "These runs use's own PAW data, which differ from the ground state's."}, "notes": ["Spin–orbit coupling is left out, which can move the gradients at and beside Ir. In our tests it moved some heavy elements' by next to nothing, and Bi's in Bi₂Se₃ by over half."], "structure": {"cell": {"a": 4.909, "c": 4.767}, "sites": [["Ba", "1a", 0, 0, 0], ["Ir", "1d", 0.5, 0.5, 0.5], ["Zn", "2e", 0, 0.5, 0.5], ["Ga", "1c", 0.5, 0.5, 0]], "relaxed_in": "r²SCAN", "starting_structure": "a calculated one from the Open Quantum Materials Database"}, "values": {"sites": {"Ir": {"isomer_shift_mm_per_s": 0.45, "quadrupole_splitting_mm_per_s": 0.17, "Vzz_1e21_V_per_m2": 1.13, "asymmetry": 0, "Vzz_axis": "along c (towards a neighbouring Ga)"}}}, "ground_state": {"method": "r²SCAN", "program": "dft", "energy_above_hull_meV_per_atom": 0, "magnetic_order": "none"}, "notes_on_the_results": {"notes": ["The parameters are for atoms at rest. Velocities are for the γ ray of 73 keV. The splitting has the sign of eQVzz, for the ground level's tabulated quadrupole moment Q of +751 mb (Stone, IAEA, INDC(NDS)-0833, 2021).", "At Ir, a coarser mesh of k-points changes the quadrupole splitting by 0.03 mm/s.", "By Löwdin's projections in the DFT code, Ir's d orbitals hold 8.32 electrons, and dxy + dx²−y² − (dxz + dyz)/2 − dz² is +0.23, with z along the axis of Vzz. These counts move charge from anions to cations, so they compare only between sites with like neighbours, and to about 0.03 electron. A positive imbalance makes Vzz more positive, but uneven p orbitals, which aren't counted, often outweigh it.", "The isomer shift is against Ir metal, from the density at the nucleus by a straight line that is fitted to the measured shifts of 7 sites. So few sites make the known error itself unsure, and five of them are complex ions, which we calculated in salts of our own choice."]}, "run_times": {"this_property": ["r²SCAN single point with electric field gradients (5 atoms, 3,528 k-points): 23 s on 4 vCPUs (Intel Xeon).", "r²SCAN single point with electric field gradients on a coarser k-mesh as a check (5 atoms, 1,600 k-points): 22 s on 4 vCPUs (Intel Xeon).", "r²SCAN single point (5 atoms, 700 k-points): 17 s on 4 vCPUs (AMD EPYC).", "Together these used 4.1 vCPU-minutes."]}}